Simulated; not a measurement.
{"formula": "CuInSiS4", "space_group": "I-4", "property": "point defect", "of": {"defect": "Ni on Cu's site"}, "method": {"name": "HSE06 supercell at one k-point, with the atoms held where r²SCAN left them after a search in PBEsol, and corrected for its size", "program": "VASP 6.6.1, with our DFT code for the band gap and the permittivities, and pydefect 0.10.1 for the correction", "known_error": "Twelve levels of V to Ni in five semiconductors, none an oxide or halide, lay 0.2 eV too near the valence band on average and up to 0.75."}, "notes": ["Charges from +3 to −1 were calculated, in a supercell of 56 atoms whose images lie 11.2 Å apart. There, at one mean-value k-point, away from Γ, VASP relaxed 23 defect structures with PBEsol, and then, with r²SCAN, the best at each charge that the defect held. A relaxation stops, often at its first step in the second functional, once it is predicted to gain under 4 meV more in the first or 8 meV in the second, and that gain is counted. One that runs out of steps may have up to 50 meV left. The size correction (after Kumagai and Oba) uses a static permittivity of 8.7 to 9.6 by axis.", "VASP then ran HSE06 on four of the defect's structures and on the perfect cell, with the atoms held. Those are the states that were stable in r²SCAN or might become so, with any other spin that lay lowest in PBEsol but that neither of the two could hold, and the hybrid hasn't tested any other charge. The valence-band top is the perfect cell's highest level, moved by r²SCAN's step from its k-point to the true top, and the gap of 2.7 eV is HSE06's by our DFT code.", "Where Ni has a partly filled d or f shell, its levels are less sure, since its structures and spins come from semilocal functionals, and a hybrid too can misplace such a shell.", "Only the nearest neighbours are listed, so longer bonds may be left out.", "The remaining notes are on the crystal's structure and ground state.", "r²SCAN puts Cu's and Ag's filled d levels too high, so such a compound's gap is typically 0.6 to 1.1 eV too narrow, and can close."], "caution": "Some of these results are doubtful; see the notes after them.", "structure": {"cell": {"a": 5.597, "c": 9.74}, "sites": [["Cu", "2a", 0, 0, 0], ["In", "2b", 0, 0, 0.5], ["Si", "2c", 0, 0.5, 0.25], ["S", "8g", 0.2167, 0.2547, 0.1375]], "relaxed_in": "r²SCAN", "starting_structure": "a calculated one, made by putting other elements into a structure from the Materials Project or the Crystallography Open Database and relaxing it with the learned potential PET-OMat"}, "values": {"host_band_gap_eV": 2.72, "stable_charges": [1, 0], "further_charges_may_be_stable": true, "transition_levels": [{"charges": "+1/0", "above_valence_band_eV": 1.02, "below_conduction_band_eV": 1.69}]}, "ground_state": {"method": "r²SCAN", "program": "our DFT code", "energy_above_hull_meV_per_atom": 0, "magnetic_order": "none"}, "notes_on_the_results": {"notes": ["As the Fermi level rises through the gap, the defect's charge goes from +1 to 0. (+1/0) lies 1.02 eV above the valence-band top and 1.69 eV below the conduction-band bottom. No negative state was found to be stable in the gap (though the crossing (0/−1) lies only 0.34 eV inside the conduction band).", "Counting from the valence-band top, the study from r²SCAN's energies, in the same gap, has (+1/0) at 1.07 eV; (0/−1) at 2.32 eV.", "At a charge of +1, with two unpaired electrons and 87% of the atoms' spin on one Ni, it has 4 S at 2.26 to 2.31 Å, where Cu had 4 S at 2.30 Å. At a charge of 0, with one unpaired electron and 94% of the atoms' spin on one Ni, it has 4 S at 2.26 Å, where Cu had 4 S at 2.30 Å.", "At a charge of +3 the run of a structure that isn't among the stable ones in r²SCAN didn't finish soundly, and is left out.", "HSE06 often makes so wide a gap too narrow, by a few tenths of an eV or, in the widest, by over 2 eV, so levels may lie further from one edge or both than is given, and one just inside the true gap may be missed."]}, "run_times": {"this_property": ["Our DFT code, r²SCAN single point (7 atoms, 4×4×4 k-mesh): 5 s on 4 vCPUs (Intel Xeon 6975P-C).", "Our DFT code, HSE06 single point with band energies (7 atoms, 4×4×4 k-mesh, bands at 1 k-point): 21 s on 16 vCPUs (AMD EPYC).", "Our DFT code, r²SCAN single point with band energies (7 atoms, 128 k-points, bands at 4 k-points): 6 s on 4 vCPUs (Intel Xeon 6975P-C).", "Our DFT code, r²SCAN DFPT Γ-point phonons, permittivity and Born charges with their ground state (7 atoms, 5×5×5 k-mesh, further k-points of its own for the field's response): 25 s on 16 vCPUs (AMD EPYC).", "pydefect, finite-size charge corrections, 26 runs: 1 to 3 s each on 4 vCPUs (Intel Xeon), summing to 52 s.", "Its runs, timed or not, include those on the perfect crystal, and the semilocal search for the defect's structures."]}}